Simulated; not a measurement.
{"property": "binding energies and charge levels of a defect pair", "host": "hexagonal La₂O₃", "formula": "La2O3", "space_group": "P-3m1", "defect": "Ge on a site of La next to an interstitial O", "symbol": "Ge_La–O_i", "method": "The defects' values and the gaps are calculated by DFT, and not measured. The main ones are the hybrid HSE06's, with PBE0's and r²SCAN's beside them where those were obtained. The program is the DFT code, a plane-wave PAW code, at 420 eV, with one mean-value k-point in each supercell. In every functional the cell is held at r²SCAN's lattice, and the host's sites and the distances between them are r²SCAN's. At each charge r²SCAN relaxed many starts in the small cell (sites, bonds made or broken, spins and random moves), and the best of those in the main cell. HSE06 then relaxed the best few at the charges that might be stable, with further starts where a carrier might settle on one atom. PBE0, whose gap is wider, relaxed HSE06's lowest states again. Charged cells have Kumagai and Oba's correction (Phys. Rev. B 89, 195205), by our own code, with the static permittivity. Band edges are the perfect crystal's in the same functional, a hybrid's from a coarse mesh plus r²SCAN's change to a fine one, and they aren't shifted to the measured gap. As a check of the size, r²SCAN's lowest structures were relaxed again in the large cell. There is no spin–orbit coupling, dispersion term or vibrational energy. Each run's spin is collinear and fixed. Open shells with no net spin were tried only on dangling bonds in a covalent crystal, or where some moments had turned over by themselves. Holes on separate anions were mostly tried only with parallel spins, so their net spin is undecided.", "known_error": "Against 60 measured levels of pairs, most of them in Si and none a deep one in an oxide, this method's HSE06 missed by 0.09 eV on average and by at most 0.42, so close levels or spins may be in the wrong order, and 14 of the 60 came out metastable or at or beyond a band's edge. Against 18 measured binding energies HSE06 missed by 0.21 eV on average and by at most 0.74, nearly always binding too strongly. Other functionals' values weren't checked against measurements. Levels in wide-gap oxides and nitrides are probably less sure, since they move with the share of exact exchange. The large cell moved about 95% of r²SCAN's levels and bindings by 0.09 eV or less, though it tends to move a layered host's further. Searching 61 defects again, with three times the random moves, found a lower state in HSE06 for 5 of them, by 0.2 to 0.5 eV, and at 7 of 183 stable charges.", "definitions": "The two parts are nearest neighbours of their kinds of site, and an interstitial lies beside its partner or on an atom beside it. A binding energy is the separate parts' energy less the pair's, so it's positive where they attract. At a fixed charge the parts share it in the cheapest way that their counted states allow, which may leave a hole (h⁺) or an electron (e⁻) to the crystal. At a given Fermi level each has its own stable charge, and electrons come and go at that level. A neutral defect is the lowest of its neutral state and its charged ones with their carriers given to the crystal, at the band's edge or self-trapped. Each charge has the lowest sites, shape and spin that were found for it, so a level may join states on unlike sites. Levels are thermodynamic. Stable charges, structures and unlabelled values are HSE06's. A level at or just beyond an edge is of a localised state, and may lie inside the real gap, above all where HSE06's is too narrow. Another functional's values are for the same charges, from its own valence band, and may lie outside its own gap. They're left out where no such state was obtained in it, or its lowest isn't counted. A state isn't counted if a carrier has over 30% of its weight spread on the far half of the atoms, so shallow, hydrogen-like levels are missing, and such a donor or acceptor shows as charged across the gap. Nor is one in which the host breaks down at an extreme charge, by joining its anions with more holes than the parts bring or by further atoms leaving their sites, though most that have a milder charge's shape do count, as do most pairs with v_O at +2. Such states weren't searched in full. A state's energy is its cell's less the perfect cell's, with its electrons exchanged at the valence band's top and no reservoir for its atoms. Its nearest atoms are in Å from its middle. An atom's moment is the spin in its share of the cell, which can be a neighbour's dangling bond's. A small v is a vacancy.", "notes_with_values_in_HSE06_unless_they_name_another_method": ["Some of these results are doubtful; see the notes after them."], "band_gap_eV": {"HSE06": 5.31, "PBE0": 6.05, "r2SCAN": 4.23}, "binding_energies": {"at_fixed_charge": [{"reaction": "Ge_La(+1) + O_i(+2) → Ge_La–O_i(+3)", "binding_eV": {"HSE06": -0.04, "PBE0": -0.03, "r2SCAN": 0.12, "r2SCAN_in_the_large_cell": -0.03}}, {"reaction": "Ge_La(+1) + O_i(+1) → Ge_La–O_i(+2)", "binding_eV": {"HSE06": 0.3, "PBE0": 0.32, "r2SCAN": 0.29, "r2SCAN_in_the_large_cell": 0.29}}, {"reaction": "Ge_La(+1) + O_i(0) → Ge_La–O_i(+1)", "binding_eV": {"HSE06": -0.05, "PBE0": -0.03, "r2SCAN": 0.14, "r2SCAN_in_the_large_cell": 0.13}}, {"reaction": "Ge_La(+1) + O_i(-2) → Ge_La–O_i(-1)", "binding_eV": {"HSE06": 1.18, "PBE0": 1.18, "r2SCAN": 1.15, "r2SCAN_in_the_large_cell": 1.18}}, {"reaction": "Ge_La(-1) + O_i(-2) → Ge_La–O_i(-3)", "binding_eV": {"HSE06": 0.59, "PBE0": 0.58, "r2SCAN": 0.4, "r2SCAN_in_the_large_cell": 0.37}}, {"reaction": "Ge_La(-3) + O_i(-2) → Ge_La–O_i(-5)", "binding_eV": {"HSE06": -0.12, "PBE0": -0.12, "r2SCAN": -0.14, "r2SCAN_in_the_large_cell": -0.17}}], "by_fermi_level_in_HSE06": [{"fermi_level": "the host's own trapped hole's", "reaction": "Ge_La(+1) + O_i(+2) → Ge_La–O_i(+3)", "binding_eV": {"HSE06": -0.04}}, {"fermi_level": "mid-gap", "reaction": "Ge_La(+1) + O_i(-2) → Ge_La–O_i(-1)", "binding_eV": {"HSE06": 1.18}}, {"fermi_level": "the conduction band's bottom", "reaction": "Ge_La(-3) + O_i(-2) → Ge_La–O_i(-5)", "binding_eV": {"HSE06": -0.12}}], "between_neutral_defects_in_HSE06": {"binding_eV": {"HSE06": 1.84}, "with_their_carriers_in_the_crystal": []}}, "stable_charges_in_HSE06": [3, 2, 1, -1, -3, -5], "charge_transition_levels": [{"transition": "(+3/+2)", "above_valence_band_eV": {"HSE06": 0.76, "PBE0": 1.14, "r2SCAN": -0.09, "r2SCAN_in_the_large_cell": -0.2}, "below_conduction_band_in_HSE06_eV": 4.54}, {"transition": "(+2/+1)", "above_valence_band_eV": {"HSE06": 0.89, "PBE0": 1.26, "r2SCAN": 0.12, "r2SCAN_in_the_large_cell": 0.14}, "below_conduction_band_in_HSE06_eV": 4.42}, {"transition": "(+1/-1)", "above_valence_band_eV": {"HSE06": 1.68, "PBE0": 2.07, "r2SCAN": 0.93, "r2SCAN_in_the_large_cell": 0.94}, "below_conduction_band_in_HSE06_eV": 3.63}, {"transition": "(-1/-3)", "above_valence_band_eV": {"HSE06": 3.69, "PBE0": 4.08, "r2SCAN": 3.01, "r2SCAN_in_the_large_cell": 3.04}, "below_conduction_band_in_HSE06_eV": 1.62}, {"transition": "(-3/-5)", "above_valence_band_eV": {"HSE06": 4.85, "PBE0": 5.24, "r2SCAN": 4.07, "r2SCAN_in_the_large_cell": 4.11}, "below_conduction_band_in_HSE06_eV": 0.46}], "levels_of_metastable_charges_between": [{"transition": "(+1/0)", "above_valence_band_eV": {"HSE06": 2.15, "r2SCAN": 1.26}, "below_conduction_band_in_HSE06_eV": 3.16}, {"transition": "(0/-1)", "above_valence_band_eV": {"HSE06": 1.21, "r2SCAN": 0.61}, "below_conduction_band_in_HSE06_eV": 4.09}, {"transition": "(-1/-2)", "above_valence_band_eV": {"HSE06": 4.62, "r2SCAN": 3.85}, "below_conduction_band_in_HSE06_eV": 0.69}, {"transition": "(-2/-3)", "above_valence_band_eV": {"HSE06": 2.76, "r2SCAN": 2.17}, "below_conduction_band_in_HSE06_eV": 2.55}, {"transition": "(-4/-5)", "above_valence_band_eV": {"HSE06": 4.32}, "below_conduction_band_in_HSE06_eV": 0.99}], "parts_alone": {"Ge_La": {"stable_charges_in_HSE06": [1, -1, -3], "charge_transition_levels": [{"transition": "(+1/-1)", "above_valence_band_eV": {"HSE06": 3.39, "PBE0": 3.78, "r2SCAN": 2.64, "r2SCAN_in_the_large_cell": 2.64}, "below_conduction_band_in_HSE06_eV": 1.92}, {"transition": "(-1/-3)", "above_valence_band_eV": {"HSE06": 4.49, "PBE0": 4.89, "r2SCAN": 3.8, "r2SCAN_in_the_large_cell": 3.84}, "below_conduction_band_in_HSE06_eV": 0.81}], "levels_of_metastable_charges_between": [{"transition": "(+1/0)", "above_valence_band_eV": {"HSE06": 4.03, "r2SCAN": 3.18}, "below_conduction_band_in_HSE06_eV": 1.27}, {"transition": "(0/-1)", "above_valence_band_eV": {"HSE06": 2.75, "r2SCAN": 2.09}, "below_conduction_band_in_HSE06_eV": 2.56}, {"transition": "(-1/-2)", "above_valence_band_eV": {"HSE06": 4.8, "PBE0": 5.19, "r2SCAN": 4.14, "r2SCAN_in_the_large_cell": 4.2}, "below_conduction_band_in_HSE06_eV": 0.51}, {"transition": "(-2/-3)", "above_valence_band_eV": {"HSE06": 4.19, "PBE0": 4.59, "r2SCAN": 3.47, "r2SCAN_in_the_large_cell": 3.47}, "below_conduction_band_in_HSE06_eV": 1.11}]}, "O_i": {"stable_charges_in_HSE06": [2, 0, -2], "charge_transition_levels": [{"transition": "(+2/0)", "above_valence_band_eV": {"HSE06": 0.82, "PBE0": 1.2, "r2SCAN": 0.03, "r2SCAN_in_the_large_cell": 0.05}, "below_conduction_band_in_HSE06_eV": 4.48}, {"transition": "(0/-2)", "above_valence_band_eV": {"HSE06": 2.29, "PBE0": 2.67, "r2SCAN": 1.43, "r2SCAN_in_the_large_cell": 1.46}, "below_conduction_band_in_HSE06_eV": 3.01}], "levels_of_metastable_charges_between": [{"transition": "(+2/+1)", "above_valence_band_eV": {"HSE06": 1.11, "PBE0": 1.49, "r2SCAN": 0.08, "r2SCAN_in_the_large_cell": 0.11}, "below_conduction_band_in_HSE06_eV": 4.19}, {"transition": "(+1/0)", "above_valence_band_eV": {"HSE06": 0.53, "PBE0": 0.91, "r2SCAN": -0.03, "r2SCAN_in_the_large_cell": -0.01}, "below_conduction_band_in_HSE06_eV": 4.77}, {"transition": "(0/-1)", "above_valence_band_eV": {"HSE06": 2.99, "r2SCAN": 1.86}, "below_conduction_band_in_HSE06_eV": 2.32}, {"transition": "(-1/-2)", "above_valence_band_eV": {"HSE06": 1.6, "r2SCAN": 1.01}, "below_conduction_band_in_HSE06_eV": 3.71}]}}, "states": [{"method": "HSE06", "charge": 3, "stable_for_fermi_levels_eV": [0.0, 0.76], "net_spin_μB": 0, "structure": "One O lies between the sites, with 1 O at 1.45 Å and 4 La at 2.37 to 3.01 Å. One O lies between the sites, with 1 O at 1.46 Å, 1 Ge at 1.87 Å and 2 La at 2.69 to 2.77 Å. One Ge lies 0.61 Å from a 7-fold site of La, with 4 O at 1.74 to 1.87 Å. A 4-fold site of O is empty, 1.85 Å from the O, 1.68 Å from the O and 2.54 Å from the Ge.", "energy_eV": {"HSE06": 1395.046}, "of_which_Kumagai_Oba_correction_eV": 0.238, "nearest_atoms": ["O 0.59 1.96 1.11", "O -0.52 -0.51 -1.12", "Ge -0.11 -1.99 -0.06", "O 1.87 1.57 1.67", "O -1.75 -0.64 -1.90", "O 1.48 -2.66 -0.30", "O -1.61 -2.86 -0.07", "O -0.02 -1.48 1.62", "La -1.93 1.70 -0.50", "La -0.07 0.57 2.92", "La 2.17 1.73 -0.80", "O -1.98 1.59 1.92", "La 0.14 0.54 -3.60", "La 1.97 3.97 2.43", "O 2.08 4.02 -0.01", "O 0.02 2.62 -2.01", "O 0.06 2.80 4.02", "O 2.36 -0.30 -2.19", "O -0.05 -4.36 -2.26", "O 0.02 5.10 1.86", "O -1.93 3.91 0.12", "O 0.06 -1.72 -4.22", "La -1.97 -2.94 2.63", "La -1.92 3.91 2.53", "La 2.00 -2.80 2.60", "La 0.04 5.04 -0.57"], "next_state_found": {"method": "HSE06", "higher_by_eV": {"HSE06": 0.08}, "net_spin_μB": 0, "structure": "One O lies between the sites, with 1 O at 1.45 Å and 4 La at 2.38 to 3.01 Å. One O lies between the sites, with 1 O at 1.46 Å, 1 Ge at 1.93 Å and 2 La at 2.74 to 2.82 Å. One Ge lies 0.65 Å from a 7-fold site of La, with 5 O at 1.82 to 1.93 Å. A 4-fold site of O is empty, 1.88 Å from the O, 1.78 Å from the O and 2.88 Å from the Ge."}}, {"method": "HSE06", "charge": 2, "stable_for_fermi_levels_eV": [0.76, 0.89], "net_spin_μB": 1, "structure": "One Ge lies 0.91 Å from a 7-fold site of La, with 4 O at 1.76 to 1.81 Å. One O lies 0.92 Å from a 6-fold site of O, with 1 O at 1.31 Å and 3 La at 2.58 to 3.27 Å. Those two atoms are 2.79 Å apart. Its largest moments, in μB, are 0.53 on O and 0.37 on O.", "energy_eV": {"HSE06": 1395.81}, "of_which_Kumagai_Oba_correction_eV": 0.077, "nearest_atoms": ["O 0.59 0.30 -1.23", "Ge -0.59 -0.30 1.23", "O 1.66 1.05 -1.07", "O -2.09 -1.16 0.88", "O -0.58 1.45 1.02", "O 0.93 -1.18 1.02", "O -0.63 -0.33 3.04", "O -0.62 -0.35 -3.40", "La 1.30 -1.63 -2.78", "La -0.77 1.96 -2.73", "La 3.36 -0.36 0.38", "La -0.65 2.02 3.62", "La 1.42 -1.49 3.61", "La -2.67 -1.46 3.61", "La 1.34 3.16 0.43", "O 3.23 -0.31 -3.35", "O -0.52 -2.99 -1.31", "O 1.33 2.99 -3.34", "O -2.85 1.05 -1.35", "La 3.42 1.99 -2.75", "O 3.11 -2.48 -1.07"], "next_state_found": {"method": "HSE06", "higher_by_eV": {"HSE06": 0.23}, "net_spin_μB": 1, "structure": "One O lies between the sites, with 1 O at 1.45 Å, 1 Ge at 2.01 Å and 2 La at 2.55 to 2.60 Å. One Ge lies 0.56 Å from a 7-fold site of La, with 5 O at 1.79 to 2.01 Å. Those two atoms are 2.01 Å apart. Of the host's other atoms, these have drawn apart: La–O from 2.45 to 3.30 Å. Its largest moments, in μB, are 0.83 on O and 0.11 on O."}}, {"method": "HSE06", "charge": 1, "stable_for_fermi_levels_eV": [0.89, 1.68], "net_spin_μB": 0, "structure": "One O lies between the sites, with 1 O at 1.46 Å, 1 Ge at 2.00 Å and 2 La at 2.60 Å. One Ge lies 0.64 Å from a 7-fold site of La, with 5 O at 1.79 to 2.00 Å. Those two atoms are 2.00 Å apart.", "energy_eV": {"HSE06": 1396.695}, "of_which_Kumagai_Oba_correction_eV": -0.032, "nearest_atoms": ["O 0.26 0.15 -0.95", "Ge -0.26 -0.15 0.95", "O 1.53 0.88 -1.06", "O -1.81 -1.04 0.76", "O 1.26 -1.14 1.07", "O -0.35 1.66 1.08", "O -0.38 -0.22 2.86", "La 1.46 -1.42 -2.65", "La -0.49 1.98 -2.65", "O -0.46 -0.27 -3.48", "O -2.69 1.17 -1.29", "O -0.32 -2.93 -1.25", "La 1.59 -1.38 3.57", "La -0.41 2.06 3.58", "La -2.39 -1.34 -2.71", "La -2.36 -1.32 3.54", "La 3.53 -0.26 0.39", "La 1.54 3.18 0.41"], "next_state_found": {"method": "HSE06", "higher_by_eV": {"HSE06": 0.14}, "net_spin_μB": 0, "structure": "One Ge lies 0.82 Å from a 7-fold site of La, with 4 O at 1.77 to 1.81 Å. One O lies 0.85 Å from a 6-fold site of O, with 1 O at 1.42 Å and 3 La at 2.40 to 2.42 Å. Those two atoms are 3.61 Å apart."}}, {"method": "HSE06", "charge": 0, "stable_for_fermi_levels_eV": null, "net_spin_μB": 1, "structure": "One Ge lies 0.31 Å from a 7-fold site of La, with 4 O at 1.76 to 1.78 Å. One O lies between the sites, with 4 La at 2.31 to 2.62 Å and 3 O at 2.86 to 2.89 Å. One O lies between the sites, with 1 Ge at 1.76 Å, 4 O at 2.19 to 2.78 Å and 3 La at 2.55 to 3.11 Å. A 4-fold site of O is empty, 2.15 Å from the Ge, 1.04 Å from the O and 3.90 Å from the O. Its largest moments, in μB, are 0.57 on O and 0.40 on O.", "energy_eV": {"HSE06": 1398.842}, "of_which_Kumagai_Oba_correction_eV": 0}, {"method": "HSE06", "charge": -1, "stable_for_fermi_levels_eV": [1.68, 3.69], "net_spin_μB": 0, "structure": "One Ge lies on a 7-fold site of La, with 4 O at 1.73 to 1.79 Å. One O lies between the sites, with 4 La at 2.30 to 2.61 Å and 3 O at 2.85 to 2.88 Å. One O lies between the sites, with 1 Ge at 1.73 Å, 7 O at 2.42 to 2.87 Å and 3 La at 2.57 to 2.61 Å. A 4-fold site of O is empty, 2.27 Å from the Ge, 1.05 Å from the O and 4.00 Å from the O.", "energy_eV": {"HSE06": 1400.054}, "of_which_Kumagai_Oba_correction_eV": 0.156, "nearest_atoms": ["Ge 0.00 0.00 -0.97", "O 0.00 0.01 2.35", "O 0.00 -0.02 -2.69", "O 0.00 1.70 -0.40", "O -1.47 -0.85 -0.39", "O 1.47 -0.85 -0.39", "La 0.00 2.29 2.07", "La 1.99 -1.12 2.07", "La -2.00 -1.12 2.07", "O 0.00 -0.08 -5.11", "La 0.00 2.13 -4.10", "La 0.00 -0.06 4.96", "La 1.89 -1.11 -4.13", "La -1.89 -1.11 -4.13", "O 2.42 1.42 -2.63", "O -2.42 1.42 -2.63", "O 0.00 -2.85 -2.61", "O 0.00 -2.56 3.61", "O 2.29 1.27 3.56", "O -2.29 1.27 3.56"], "next_state_found": {"method": "HSE06", "higher_by_eV": {"HSE06": 0.46}, "net_spin_μB": 0, "structure": "One O lies between the sites, with 4 La at 2.27 to 2.89 Å and 4 O at 2.69 to 2.81 Å. One O lies between the sites, with 4 La at 2.30 to 2.48 Å and 4 O at 2.81 to 2.92 Å. One Ge lies 0.59 Å from a 7-fold site of La, with 4 O at 1.74 to 1.80 Å. One O lies between the sites, with 1 Ge at 1.74 Å, 3 La at 2.58 to 2.79 Å and 7 O at 2.79 to 3.20 Å. A 4-fold site of O is empty, 1.66 Å from the O, 3.83 Å from the O and 2.31 Å from the Ge. A 4-fold site of O is empty, 1.91 Å from the O, 1.19 Å from the O and 4.38 Å from the Ge. The two empty sites are 2.89 Å apart."}}, {"method": "HSE06", "charge": -2, "stable_for_fermi_levels_eV": null, "net_spin_μB": 1, "structure": "One Ge lies between the sites, with 4 O at 1.79 to 1.97 Å and 1 La at 3.18 Å. One O lies between the sites, with 4 La at 2.32 to 2.51 Å and 4 O at 2.84 to 2.91 Å. One O lies between the sites, with 1 Ge at 1.79 Å, 4 La at 2.44 to 3.08 Å and 7 O at 2.56 to 2.95 Å. A 7-fold site of La is empty, 1.03 Å from the Ge, 3.52 Å from the O and 2.42 Å from the O. A 4-fold site of O is empty, 2.71 Å from the Ge, 1.08 Å from the O and 2.11 Å from the O. The two empty sites are 2.45 Å apart. Of the host's other atoms, these have drawn together: La–O from 3.67 to 2.58 Å. Of the host's other atoms, these have drawn apart: La–O from 2.45 to 3.54 Å. Its largest moments, in μB, are 0.50 on Ge, 0.15 on O and 0.14 on O.", "energy_eV": {"HSE06": 1404.671}, "of_which_Kumagai_Oba_correction_eV": 0.304}, {"method": "HSE06", "charge": -3, "stable_for_fermi_levels_eV": [3.69, 4.85], "net_spin_μB": 0, "structure": "One Ge lies 0.88 Å from a 7-fold site of La, with 3 O at 1.84 to 2.06 Å and 1 La at 3.21 Å. One O lies between the sites, with 4 La at 2.32 to 2.52 Å and 4 O at 2.86 to 2.91 Å. One O lies between the sites, with 1 Ge at 1.84 Å, 4 La at 2.44 to 3.07 Å and 7 O at 2.61 to 3.03 Å. One O lies between the sites, with 1 Ge at 1.93 Å, 3 La at 2.34 to 2.57 Å and 4 O at 2.61 to 3.00 Å. A 4-fold site of O is empty, 2.79 Å from the Ge, 1.04 Å from the O and 2.10 Å from the O. A 4-fold site of O is empty, 2.02 Å from the Ge, 3.68 Å from the O and 1.98 Å from the O. The two empty sites are 2.89 Å apart.", "energy_eV": {"HSE06": 1407.426}, "of_which_Kumagai_Oba_correction_eV": 0.598, "nearest_atoms": ["Ge -0.25 -0.52 1.43", "O -1.18 -0.19 -2.25", "O 0.60 -0.92 -0.15", "O 0.98 0.96 1.62", "O 1.00 -1.60 2.65", "La -0.95 -2.45 -1.64", "La 0.93 0.74 -1.90", "La -3.16 0.97 -1.90", "La 0.83 3.28 1.34", "La 2.94 -0.34 1.17", "La -1.12 -0.22 -4.77", "La 0.91 0.98 4.19", "O 0.87 2.96 -1.06", "O -1.09 -2.89 0.64", "O 3.00 -0.18 -1.22", "O 3.15 2.25 2.91", "O -3.40 -1.49 -3.57", "O 1.20 -1.43 -3.38", "O -1.04 2.42 -3.55", "O -3.17 0.99 0.40", "O 3.01 -2.58 0.54", "O -1.27 2.47 2.89", "O 0.99 -3.72 -1.26", "La 0.99 -3.68 1.17", "La 2.91 -2.49 -1.86", "La -1.12 -2.46 4.14"], "next_state_found": {"method": "HSE06", "higher_by_eV": {"HSE06": 0.24}, "net_spin_μB": 0, "structure": "One O lies between the sites, with 6 La at 2.44 to 2.77 Å and 6 O at 2.62 to 2.77 Å. One Ge lies on a 7-fold site of La, with 3 O at 1.90 to 1.96 Å. One O lies between the sites, with 4 La at 2.30 to 2.57 Å and 3 O at 2.88 to 2.89 Å. A 4-fold site of O is empty, 4.42 Å from the O, 2.57 Å from the Ge and 1.04 Å from the O."}}, {"method": "HSE06", "charge": -4, "stable_for_fermi_levels_eV": null, "net_spin_μB": 1, "structure": "One O lies between the sites, with 6 La at 2.35 to 3.04 Å and 6 O at 2.57 to 2.99 Å. One Ge lies 0.92 Å from a 7-fold site of La, with 2 O at 1.88 to 1.96 Å and 1 La at 3.23 Å. One O lies between the sites, with 1 Ge at 1.88 Å, 3 La at 2.36 to 2.44 Å and 4 O at 2.66 to 2.93 Å. A 4-fold site of O is empty, 1.92 Å from the O, 2.06 Å from the Ge and 1.32 Å from the O. Of the host's other atoms, these have drawn together: La–O from 3.67 to 2.65 Å. Its largest moments, in μB, are 0.51 on Ge.", "energy_eV": {"HSE06": 1412.801}, "of_which_Kumagai_Oba_correction_eV": 0.974}, {"method": "HSE06", "charge": -5, "stable_for_fermi_levels_eV": [4.85, 5.31], "net_spin_μB": 0, "structure": "One O lies between the sites, with 6 La at 2.36 to 3.02 Å and 6 O at 2.56 to 2.96 Å. One Ge lies 0.98 Å from a 7-fold site of La, with 2 O at 1.94 to 2.06 Å and 1 La at 3.14 Å. One O lies between the sites, with 1 Ge at 1.94 Å, 3 La at 2.32 to 2.39 Å and 4 O at 2.72 to 2.96 Å. A 4-fold site of O is empty, 1.96 Å from the O, 2.06 Å from the Ge and 1.33 Å from the O. Of the host's other atoms, these have drawn together: La–O from 3.67 to 2.61 Å.", "energy_eV": {"HSE06": 1417.118}, "of_which_Kumagai_Oba_correction_eV": 1.573, "nearest_atoms": ["O 1.66 0.74 -1.05", "Ge -1.80 -0.37 0.47", "O 0.07 -0.17 0.96", "O -2.16 1.19 1.77", "La 2.01 -1.24 0.21", "La 0.08 -0.26 3.27", "La 0.13 2.08 0.14", "La 0.16 -0.01 -2.79", "O 1.92 -1.51 -2.25", "O 0.00 2.31 -2.34", "O -4.28 0.02 -0.41", "O 4.09 -0.33 -0.37", "O 2.10 3.37 -0.37", "La 3.89 1.97 0.20", "O 2.44 1.07 1.94", "La 3.85 -0.24 -2.75", "O 4.04 2.03 -2.26", "O 0.22 -2.93 2.02", "La 2.07 3.19 -2.77", "O 1.99 0.89 -4.28", "La -3.80 2.18 0.20", "La -3.87 -0.19 3.21", "O -1.84 -1.32 -3.06", "O -1.90 -3.74 -0.50", "O -1.91 -1.30 3.95", "O 0.07 2.06 3.86"], "next_state_found": {"method": "HSE06", "higher_by_eV": {"HSE06": 0.74}, "net_spin_μB": 0, "structure": "One Ge lies 0.85 Å from a 7-fold site of La, with 3 O at 1.86 to 2.07 Å and 1 La at 3.21 Å. One O lies between the sites, with 1 Ge at 1.86 Å, 4 La at 2.49 to 3.08 Å and 7 O at 2.61 to 3.10 Å. One O lies between the sites, with 1 Ge at 1.89 Å, 3 La at 2.33 to 2.43 Å and 4 O at 2.61 to 2.92 Å. A 4-fold site of O is empty, 2.11 Å from the Ge, 1.93 Å from the O and 1.23 Å from the O. Of the host's other atoms, these have drawn together: La–O from 3.67 to 2.54 Å."}}, {"method": "HSE06", "charge": -6, "stable_for_fermi_levels_eV": null, "net_spin_μB": 1, "structure": "One O lies between the sites, with 4 La at 2.27 to 2.41 Å and 4 O at 2.74 to 2.88 Å. One Ge lies 0.82 Å from a 7-fold site of La, with 3 O at 1.84 to 2.03 Å. One O lies between the sites, with 5 La at 2.35 to 3.13 Å and 5 O at 2.68 to 3.04 Å. A 4-fold site of O is empty, 1.31 Å from the O, 4.96 Å from the Ge and 1.94 Å from the O. Of the host's other atoms, these have drawn together: La–O from 3.67 to 2.58 Å. Its largest moments, in μB, are -0.18 on La and 0.17 on La.", "energy_eV": {"HSE06": 1423.397}, "of_which_Kumagai_Oba_correction_eV": 2.006}, {"method": "HSE06", "charge": -7, "stable_for_fermi_levels_eV": null, "net_spin_μB": 0, "structure": "One O lies between the sites, with 4 La at 2.25 to 2.43 Å and 3 O at 2.71 to 2.88 Å. One Ge lies 0.81 Å from a 7-fold site of La, with 3 O at 1.83 to 2.02 Å. One O lies between the sites, with 5 La at 2.38 to 3.06 Å and 7 O at 2.68 to 3.05 Å. A 4-fold site of O is empty, 1.16 Å from the O, 4.96 Å from the Ge and 2.03 Å from the O. Of the host's other atoms, these have drawn together: La–O from 3.67 to 2.57 Å.", "energy_eV": {"HSE06": 1428.87}, "of_which_Kumagai_Oba_correction_eV": 2.612}, {"method": "HSE06", "charge": -8, "stable_for_fermi_levels_eV": null, "net_spin_μB": 1, "structure": "One O lies between the sites, with 4 La at 2.30 to 2.43 Å and 4 O at 2.71 to 2.92 Å. One Ge lies 0.84 Å from a 7-fold site of La, with 3 O at 1.82 to 2.01 Å. One O lies between the sites, with 5 La at 2.36 to 3.17 Å and 6 O at 2.68 to 3.03 Å. A 4-fold site of O is empty, 1.16 Å from the O, 4.99 Å from the Ge and 1.99 Å from the O. Of the host's other atoms, these have drawn together: La–O from 3.67 to 2.56 Å. No atom near it has a moment of 0.1 μB.", "energy_eV": {"HSE06": 1434.188}, "of_which_Kumagai_Oba_correction_eV": 3.269}], "search": {"charges_tried": [-8, -7, -6, -5, -4, -3, -2, -1, 0, 1, 2, 3], "r2SCAN_relaxations_in_the_small_cell": 773, "r2SCAN_relaxations_in_the_main_cell": 106, "HSE06_relaxations": 64}, "host_crystal": {"lattice": "relaxed in r²SCAN", "primitive_cell_Å": ["3.9357 0.0000 0.0000", "-1.9679 3.4085 0.0000", "0.0000 0.0000 6.1240"], "atoms_Å": ["La 0.0000 2.2723 1.5072", "La 1.9679 1.1362 4.6168", "O 0.0000 0.0000 0.0000", "O 0.0000 2.2723 3.9570", "O 1.9679 1.1362 2.1670"], "static_permittivity_in_r2SCAN_xx_yy_zz": [25.8, 25.8, 26.6], "supercells": {"small": {"atoms": 70, "nearest_image_Å": 10.4}, "main": {"atoms": 120, "nearest_image_Å": 13.6, "matrix": [[2, 4, 0], [2, -2, 0], [-1, -2, -2]], "k_point": [0.397, -0.188, -0.208]}, "large": {"atoms": 240, "nearest_image_Å": 17}}}, "notes_on_the_results": {"notes_with_values_in_HSE06_unless_they_name_another_method": ["Ge_La–O_i(-3) has more of the host's atoms off their sites than at -1, so its further carriers may be held by the rearranged host as much as by the defect.", "Ge_La–O_i(-5) has more electrons than such parts usually hold, near the conduction band, so some may be the host's own.", "Ge_La–O_i(-7) has a state in which atoms of the host have left their sites, which isn't counted, whether the host or a guest holds the further electrons. It would lie under the more positive charges for a Fermi level above 4.68 eV.", "Ge_La–O_i(-6) has a state in which atoms of the host have left their sites, which isn't counted, whether the host or a guest holds the further electrons. It would lie under the more positive charges for a Fermi level above 4.69 eV.", "Ge_La–O_i(-5) has a state in which atoms of the host have left their sites, which isn't counted, whether the host or a guest holds the further electrons. It would lie under the more positive charges for a Fermi level above 4.78 eV. The state that is given lies 0.14 eV above it.", "Ge_La–O_i(-4) has a state in which atoms of the host have left their sites, which isn't counted, whether the host or a guest holds the further electrons. It would lie under the more positive charges for a Fermi level above 4.71 eV.", "Ge_La(-5) has a state in which atoms of the host have left their sites, which isn't counted, whether the host or a guest holds the further electrons. It would lie under the more positive charges for a Fermi level above 4.60 eV.", "Ge_La(-4) has a state in which atoms of the host have left their sites, which isn't counted, whether the host or a guest holds the further electrons. It would lie under the more positive charges for a Fermi level above 4.56 eV.", "O_i(+2) has more bonds between the host's anions than at -2, so its further holes may be held by the rearranged host as much as by the defect.", "O_i(-4) has a state in which atoms of the host have left their sites to take the further electrons, which isn't counted. It would lie under the more positive charges for a Fermi level above 4.95 eV.", "O_i(-3) has a state in which atoms of the host have left their sites to take the further electrons, which isn't counted. It would lie under the more positive charges for a Fermi level above 4.90 eV.", "In HSE06 the host traps a hole by itself, 0.28 eV from the band's edge, so a further one that a defect holds no more than 0.05 eV deeper isn't counted."]}, "run_times": ["search of many r²SCAN relaxations, four at a time, in the small cell, 17 runs (70 to 71 atoms): 1,161 to 3,423 s each on 16 vCPUs (AMD EPYC, Intel Xeon).", "r²SCAN relaxation, in the main cell, 107 runs: 55 to 612 s each on 8 vCPUs (AMD EPYC, Intel Xeon).", "HSE06 band edges, in the primitive cell (5 atoms): 10 s on 32 vCPUs (AMD EPYC).", "r²SCAN band edges, in the primitive cell, 2 runs (5 atoms): 4 to 11 s each on 32 vCPUs (AMD EPYC).", "HSE06 relaxation, in the main cell, 65 runs: 6 to 34 s each on one H100.", "r²SCAN relaxation, in the large cell, 7 runs: 5 to 12 s each on one H100.", "PBE0 relaxation, in the main cell, 7 runs: 5 to 12 s each on one H100.", "PBE0 band edges, in the primitive cell (5 atoms): 8 s on 32 vCPUs (AMD EPYC)."]}